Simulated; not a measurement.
{"formula": "BiNi2SnO6", "space_group": "R3", "property": "surface energy and work function", "of": {"face": "(0 1 -1 2)", "terminations": ["O, with O at 0.19 Å and 2 Ni at 0.43 Å beneath it as cut", "2 O, with BiSn at 0.34 Å beneath it as cut"]}, "method": {"name": "r²SCAN on a slab", "program": "dft", "known_error": "In our r²SCAN tests on four faces of Fe and Ni, work functions were 0.25 to 1.0 eV too low, and Fe's mean surface energy matched measurement; other magnets' are untested."}, "notes": ["The slab was started in the crystal's magnetic order, and no other was tried at the face.", "The surface stress is rough: in our test on one face of a metal, it went from 0.8 to 1.9 N/m with the mesh and the thickness.", "The moments are sizes, for each element's outermost atoms, however deep those lie. Each is within a sphere whose radius is about 0.4 of its atom's shortest bond, so a change in that bond at the face changes the value by that alone.", "The cut breaks 6.7 Ni–O (2.01 to 2.05 Å), 3.3 Bi–O (2.22 Å) and 3.3 Sn–O (2.05 Å) bonds per nm², for the two new faces together.", "The slab's two sides differ, so its energy and stress are their means, and any pair of numbers is in the order of the terminations.", "The slab's atoms weren't shaken in DFT, so any distortion that orders the orbitals at the face may have been missed. In our tests with a U on six faces whose ions have a choice of orbitals, shaking lowered two surface energies, by 12 and 23%.", "The slab is bare and stoichiometric. A learned potential (PET-OMat) chose its cut and starting positions, from which r²SCAN relaxed it, with its middle held. A reconstruction may have been missed, and no other thickness was tried.", "The values leave out spin–orbit coupling.", "The remaining notes are on the crystal's structure and ground state.", "Without a U, r²SCAN can turn an insulating oxide or halide with moments into a metal.", "r²SCAN can give a metal moments that are too large, or that the real one lacks, and can choose the wrong order."], "caution": "Some of these results are doubtful; see the notes after them.", "values": {"mean_surface_energy_J_per_m2": 0.98, "work_function_eV": [5.92, 4.58], "mean_tensile_surface_stress_averaged_over_directions_N_per_m": 0.9, "outer_atoms_move_out_from_slab_middle_A": [{"O": -0.26}, {"O": -0.03}], "moment_within_spheres_of_topmost_atoms_μB": [{"Ni": 1.5}, {"Ni": 1.58}], "their_moment_within_spheres_in_the_crystal_μB": [{"Ni": 1.59}, {"Ni": 1.59}]}, "structure": {"cell": {"a": 5.334, "c": 14.111}, "sites": [["Bi", "3a", 0, 0, 0], ["Ni", "3a", 0, 0, 0.2113], ["Ni", "3a", 0, 0, 0.7157], ["Sn", "3a", 0, 0, 0.509], ["O", "9b", 0.0294, 0.3531, 0.7843], ["O", "9b", 0.0704, 0.7122, 0.2803]], "relaxed_in": "r²SCAN", "starting_structure": "a calculated one from the Alexandria database", "slab": {"atoms": 60, "thickness_A": 11.6, "surface_cell": {"a": 5.33, "b": 11.24, "gamma": 90.0}}}, "ground_state": {"method": "r²SCAN", "program": "dft", "energy_above_hull_meV_per_atom": 103, "magnetic_order": "antiferromagnetic"}, "notes_on_the_results": {"notes": ["In r²SCAN+U (U = 2.4 eV on Ni) the crystal has a gap of 0.16 eV. Here it's relaxed and cut without the U, which our slabs keep only for closed shells, or for magnets with a clear gap. The slab's d or f electrons may still have settled in other orbitals than the crystal's, which isn't checked directly."]}, "run_times": {"this_property": ["The learned potential PET-OMat, first guess at the structure, which DFT may not use (20 atoms): 7 s on 4 vCPUs (AMD EPYC).", "The learned potential PET-OMat, screening and relaxations of candidate slabs, 4 runs: from 74 s (at most 96 atoms, 1 face) to 4.2 min (at most 138 atoms, 6 faces) on 16 vCPUs (AMD EPYC), summing to 9.7 min.", "r²SCAN relaxation in a fixed cell, 4 runs (spin-polarised, cell with vacuum): from 2.0 min (40 atoms, 49 k-points, 8 steps) to 12 min (60 atoms, 28 k-points, 9 steps) on 16 vCPUs (Intel Xeon), summing to 32 min.", "r²SCAN single point, 7 runs (spin-polarised): from 2.4 min (40 atoms, 121 k-points, cell with vacuum) to 9.9 min (60 atoms, 66 k-points, cell with vacuum) on 16 vCPUs (Intel Xeon), summing to 39 min.", "r²SCAN single point with band energies (60 atoms, 66 k-points, bands at 22 k-points, spin-polarised, cell with vacuum): 11 min on 16 vCPUs (Intel Xeon).", "Together these used 24 vCPU-hours.", "These runs were for 4 cuts of its faces together."]}}